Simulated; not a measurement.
{"material": "amorphous Ni₆₁Al₂₅Nb₉Ta₅", "family": "amorphous metals", "design": {"base": "Ni", "second": "Nb", "second_percent": 9, "third": "Al", "third_percent": 25, "fourth": "Ta", "fourth_percent": 5}, "nominal_atomic_percent": {"Al": 25.0, "Nb": 9.0, "Ni": 61.0, "Ta": 5.0}, "method": "One cell of this glass, which learned potentials quenched from the melt and DFT then relaxed. One cell's values scatter about the glass's. So fast a quench leaves more disorder than a real glass has, and the composition may really crystallise or unmix. VASP then calculated the cells in r²SCAN at one k-point, without spin. A cell counts as relaxed if no force is over 0.15 eV/Å. For the moduli, our DFT code relaxed the atoms of this cell further, to a tolerance of 0.01 eV/Å, in r²SCAN at one k-point, at VASP's volume and with spin treated as in VASP. No atom moved by more than 0.05 Å. Our DFT code then relaxed the atoms again under each of six strains, at ±1%. A cell gives no moduli if an atom then moves by over 0.15 Å. One k-point is coarse for a metal, so a finer mesh could move the moduli either way. The moduli are Voigt's averages, an upper bound. Neighbours are counted within the mean of their solid-angle shells, and their means are over the atoms. The mean bond length averages each kind of bond's median. The formation energy is from the elements' crystals and molecules, whose runs had their own cutoff and k-meshes, with no correction.", "check_against_measurements": {"summary": "Against measurements on amorphous metals, this method's mean error, and its root-mean-square error in a change, were: density 3% high and 9% (31 cases); Young's modulus 9% low and 17% (58 cases, and 2 with no value). Over amorphous materials of all sorts, they were 1% high and 2% for 50 bond lengths, and 1% high and 13% for 53 coordination numbers. No formation energy or thermal conductivity was compared. Magnetisations were compared almost only for alloys rich in Fe, Co and Ni. The spins start parallel, so a dilute alloy can keep a moment here and really be no ferromagnet, as Co₄₅Y₅₅ did, with 0.12 T. Moduli for which DFT relaxed the atoms under strain, as here, weren't compared with measurements. In those that were, a learned potential proposed how the atoms shift, which relaxes them less fully, and so gives stiffer values. So this record's method is probably further below measured moduli, on average, than that comparison shows.", "properties": {"density": {"bar": "missed, with an error in a change of 9%, against a bar of 5.5% and 80% for predicting no change", "least_change_taken_as_resolved": "10%"}, "Young's modulus": {"bar": "unchecked", "least_change_taken_as_resolved": "22%"}}}, "known_limit": "The mean bond length averages each kind of bond's median length, by their numbers. So it isn't a true mean, and can't show a tail of long bonds.", "atoms_in_the_cell": {"Al": 26, "Nb": 9, "Ni": 63, "Ta": 5}, "density_g_per_cm3": 8.001, "youngs_modulus_gpa": 129.534, "mean_coordination": 12.175, "mean_bond_length_angstrom": 2.589, "formation_energy_ev_per_atom": -0.331, "bulk_modulus_gpa": 188.742, "shear_modulus_gpa": 46.742, "failures": [], "structure_from_the_learned_potential": {"cubic_cell_side_angstrom": 10.843, "positions_angstrom": {"Al": [[3.921, 5.79, 0.096], [9.374, 4.323, 0.334], [6.269, 6.917, 6.122], [5.262, 4.726, 2.514], [4.347, 5.419, 5.054], [6.026, 7.443, 9.745], [7.482, 7.385, 3.458], [1.882, 0.659, 5.121], [0.678, 6.868, 8.1], [10.147, 4.826, 6.233], [1.038, 9.721, 7.095], [3.596, 8.671, 3.275], [7.465, 4.529, 6.521], [10.016, 7.973, 10.385], [2.479, 4.541, 2.608], [10.587, 3.544, 2.549], [6.468, 4.391, 0.007], [0.969, 0.708, 10.007], [6.456, 0.908, 3.869], [8.511, 10.121, 3.078], [5.803, 9.675, 5.682], [4.724, 10.432, 1.643], [7.259, 8.767, 0.962], [5.426, 1.758, 0.076], [2.865, 3.496, 7.605], [10.61, 1.08, 6.894]], "Nb": [[8.619, 6.651, 8.109], [9.177, 10.832, 0.192], [8.177, 3.228, 4.255], [2.054, 9.209, 0.825], [0.375, 6.466, 2.136], [4.446, 1.553, 6.157], [3.996, 2.113, 2.949], [3.328, 10.276, 8.962], [4.096, 6.098, 7.918]], "Ni": [[3.899, 3.493, 0.86], [2.421, 6.628, 4.159], [0.838, 4.755, 4.378], [10.477, 5.664, 9.71], [7.879, 2.389, 0.19], [1.965, 5.547, 6.471], [4.104, 7.756, 5.636], [1.239, 8.937, 9.378], [4.276, 1.739, 8.734], [2.511, 0.091, 2.64], [8.67, 4.198, 8.837], [10.167, 10.236, 8.773], [3.518, 7.875, 9.791], [7.873, 4.631, 2.065], [8.791, 1.694, 2.432], [2.139, 9.052, 5.118], [1.66, 2.476, 3.676], [8.636, 6.761, 5.627], [2.066, 1.207, 7.626], [4.529, 4.004, 9.384], [8.607, 0.73, 5.053], [1.77, 2.227, 1.364], [2.395, 2.699, 9.876], [7.146, 8.628, 7.436], [2.118, 5.127, 9.203], [10.401, 2.166, 0.462], [5.403, 9.781, 10.174], [6.128, 9.327, 3.198], [3.253, 0.796, 0.296], [2.565, 8.0, 7.423], [5.584, 3.275, 4.52], [1.078, 4.391, 0.485], [4.888, 8.528, 7.845], [9.72, 8.054, 3.645], [10.219, 9.079, 1.602], [6.439, 5.345, 8.512], [9.285, 1.698, 9.093], [7.137, 0.444, 9.744], [5.706, 0.056, 7.809], [4.739, 8.144, 1.095], [6.836, 1.969, 6.161], [6.428, 2.682, 2.162], [3.54, 10.151, 6.572], [6.964, 0.357, 1.444], [4.242, 10.745, 4.233], [10.582, 10.057, 4.961], [6.391, 6.483, 1.356], [8.033, 6.215, 10.411], [2.814, 6.925, 1.842], [3.12, 3.49, 5.183], [5.141, 3.917, 6.89], [1.44, 6.873, 10.69], [0.943, 3.069, 6.225], [8.907, 6.86, 1.596], [1.128, 8.786, 3.114], [10.373, 2.115, 4.57], [5.101, 6.938, 3.385], [8.057, 8.978, 9.506], [6.839, 5.357, 4.343], [9.068, 2.756, 6.819], [9.41, 5.526, 3.745], [9.656, 8.628, 7.073], [8.096, 9.124, 5.225]], "Ta": [[0.17, 0.549, 2.613], [8.135, 0.028, 7.37], [6.761, 2.613, 8.539], [0.366, 7.327, 5.365], [0.253, 3.351, 8.775]]}}, "structure_relaxed_by_dft": {"cubic_cell_side_angstrom": 10.842, "positions_angstrom": {"Al": [[4.107, 5.81, 0.06], [9.328, 4.344, 0.438], [6.289, 6.948, 6.241], [5.232, 4.731, 2.466], [4.33, 5.497, 5.039], [6.028, 7.507, 9.706], [7.454, 7.332, 3.463], [1.878, 0.738, 5.17], [0.838, 6.657, 8.132], [10.164, 4.843, 6.227], [1.034, 9.734, 7.071], [3.531, 8.637, 3.182], [7.531, 4.573, 6.606], [10.093, 7.944, 10.436], [2.476, 4.52, 2.653], [10.612, 3.527, 2.574], [6.518, 4.37, 10.838], [0.937, 0.703, 9.964], [6.458, 0.966, 3.858], [8.442, 10.118, 3.082], [5.861, 9.741, 5.703], [4.719, 10.401, 1.654], [7.18, 8.794, 0.994], [5.419, 1.779, 0.102], [2.941, 3.459, 7.633], [10.645, 1.117, 6.94]], "Nb": [[8.677, 6.672, 8.142], [9.176, 10.837, 0.253], [8.193, 3.318, 4.272], [1.94, 9.174, 0.801], [0.374, 6.464, 2.098], [4.465, 1.594, 6.095], [4.0, 2.055, 2.9], [3.233, 10.168, 8.939], [4.051, 6.107, 7.907]], "Ni": [[3.806, 3.509, 0.831], [2.42, 6.637, 4.151], [0.828, 4.729, 4.384], [10.506, 5.624, 9.789], [7.881, 2.369, 0.147], [2.024, 5.482, 6.409], [4.211, 7.922, 5.491], [1.189, 8.778, 9.253], [4.265, 1.627, 8.824], [2.482, 0.017, 2.652], [8.645, 4.168, 8.931], [10.157, 10.214, 8.773], [3.464, 7.805, 9.716], [7.781, 4.764, 2.15], [8.776, 1.731, 2.435], [2.152, 9.194, 5.02], [1.681, 2.456, 3.643], [8.656, 6.735, 5.65], [2.093, 1.212, 7.643], [4.576, 3.946, 9.362], [8.604, 0.772, 4.982], [1.737, 2.106, 1.343], [2.39, 2.647, 9.881], [7.142, 8.707, 7.532], [2.243, 5.012, 9.356], [10.38, 2.184, 0.47], [5.324, 9.869, 10.16], [6.099, 9.296, 3.253], [3.246, 0.694, 0.263], [2.533, 7.956, 7.18], [5.564, 3.305, 4.454], [1.08, 4.29, 0.549], [4.865, 8.55, 7.818], [9.689, 8.076, 3.684], [10.136, 9.101, 1.635], [6.45, 5.38, 8.55], [9.277, 1.68, 9.086], [7.14, 0.393, 9.719], [5.72, 0.087, 7.775], [4.67, 8.151, 1.01], [6.842, 2.023, 6.131], [6.454, 2.718, 2.133], [3.537, 10.206, 6.561], [6.934, 0.372, 1.441], [4.263, 10.71, 4.212], [10.545, 10.087, 5.016], [6.338, 6.495, 1.264], [8.049, 6.248, 10.424], [2.863, 6.793, 1.817], [3.104, 3.509, 5.171], [5.203, 4.032, 6.804], [1.507, 6.808, 10.69], [0.981, 3.115, 6.282], [8.876, 6.926, 1.61], [1.059, 8.748, 3.107], [10.397, 2.164, 4.619], [5.072, 6.935, 3.29], [8.112, 8.94, 9.593], [6.755, 5.388, 4.46], [9.072, 2.774, 6.83], [9.425, 5.57, 3.729], [9.651, 8.621, 7.075], [8.103, 9.103, 5.245]], "Ta": [[0.13, 0.516, 2.706], [8.17, 0.062, 7.296], [6.727, 2.581, 8.52], [0.42, 7.357, 5.386], [0.254, 3.364, 8.786]]}}, "run_times": ["melt and quench on the learned potential PET-MAD-S 1.6, 4 runs (97 to 103 atoms): 3,636 to 4,432 s each on 4 vCPUs (AMD EPYC, Intel Xeon).", "tight r²SCAN relaxation in our DFT code, 6 runs (97 to 103 atoms): 26 to 33 s each on 16 vCPUs (AMD EPYC).", "r²SCAN relaxations in our DFT code at a strain of each sign, 33 runs (97 to 103 atoms): 49 to 215 s each on 16 vCPUs (AMD EPYC, Intel Xeon)."]}